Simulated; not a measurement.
{"formula": "Sr3Cu", "space_group": "P6_3/mcm", "property": "electric field gradients and quadrupole couplings", "method": {"name": "r²SCAN+rVV10", "program": "dft", "known_error": "In our tests on 74 crystals, 83 quadrupole couplings of various elements lay typically 10% from the measured ones, and within 25% four times in five, though small ones can be far off."}, "notes": ["The gradients are for atoms at rest. Vzz is the tensor's principal value of largest size. A coupling is the size of eQVzz/h, for the isotope's tabulated quadrupole moment Q (Stone, IAEA, INDC(NDS)-0833, 2021)."], "caution": "Some of these results are doubtful; see the notes after them.", "values": {"sites": {"Sr": {"Vzz_1e21_V_per_m2": 2.18, "asymmetry": 0.75, "isotope": "87Sr", "quadrupole_coupling_size_MHz": 16.1, "highest_NQR_line_MHz": 2.56}, "Cu": {"Vzz_1e21_V_per_m2": -1.1, "asymmetry": 0.0, "Vzz_axis": "along c", "isotope": "63Cu", "quadrupole_coupling_size_MHz": 5.87, "highest_NQR_line_MHz": 2.94}}}, "structure": {"cell": {"a": 7.55, "c": 7.085}, "sites": [["Sr", "6g", 0.3298, 0, 0.25], ["Cu", "2b", 0, 0, 0]], "relaxed_in": "r²SCAN+rVV10", "starting_structure": "a calculated one from the Alexandria database"}, "ground_state": {"method": "r²SCAN+rVV10", "program": "dft", "energy_above_hull_meV_per_atom": 82, "magnetic_order": "none"}, "notes_on_the_results": {"notes": ["By Löwdin's projections, Cu's d orbitals hold 9.77 electrons, and dxy + dx²−y² − (dxz + dyz)/2 − dz² is −0.01, with z along the axis of Vzz. These counts move charge from anions to cations, so they compare only between sites with like neighbours, and to about 0.03 electron. A positive imbalance makes Vzz more positive, but uneven p orbitals, which aren't counted, often outweigh it.", "At Sr, a coarser mesh of k-points may change the gradient by up to a quarter, or by 0.04 × 10²¹ V/m² where it is small.", "The remaining notes are on the crystal's structure and ground state.", "Another structure of this formula, one from Alexandria in space group Pnma, lies 20 meV per atom below the crystal."]}, "run_times": {"this_property": ["r²SCAN+rVV10 single point with electric field gradients, 2 runs (8 atoms): 18 s (1,452 k-points) and 18 s (9×9×9 k-mesh) on 16 vCPUs (Intel Xeon).", "r²SCAN+rVV10 single point (8 atoms, 7×7×7 k-mesh): 36 s on 4 vCPUs (Intel Xeon).", "Together these used 12 vCPU-minutes."]}}